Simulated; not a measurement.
{"formula": "In2SeS2", "space_group": "I4_1md", "property": "quasiparticle band gap", "method": {"name": "G₀W₀ from r²SCAN, without phonons or spin–orbit coupling, but for the values that name the coupling", "program": "dft", "known_error": "In our tests on 16 semiconductors with heavy atoms, none an oxide, G₀W₀ from r²SCAN missed the measured band gap by 0.2 eV on average without spin–orbit coupling, and by 0.13 with it."}, "notes": ["For the gap with spin–orbit coupling, each band edge is moved as the coupling moves it in r²SCAN.", "Excitons absorb light below this gap: by some tens of meV in a covalent semiconductor, by up to several tenths of an eV in an oxide, and by 1 to 4 eV where molecular ions or separate groups, such as NO₂⁻ or VO₄³⁻, hold them.", "The DFT code gives the quasiparticle levels, and our own scripts extrapolate them in plane waves and k-points and interpolate them onto a denser mesh of k-points."], "values": {"band_gap_eV": 3.21, "gap_type": "direct", "valence_top_at": "Γ", "conduction_bottom_at": "Γ", "least_direct_gap_eV": 3.21, "numerical_error_eV": 0.06, "quasiparticle_weight_at_valence_top": 0.76, "quasiparticle_weight_at_conduction_bottom": 0.8, "gap_between_the_same_states_in_r²SCAN_eV": 2.16, "gap_between_the_same_states_with_bare_exchange_eV": 8.4, "band_gap_with_spin_orbit_eV": 3.16, "least_direct_gap_with_spin_orbit_eV": 3.16}, "structure": {"cell": {"a": 7.324, "c": 11.245}, "sites": [["In", "8b", 0, 0.234, 0], ["Se", "4a", 0, 0, 0.6066], ["S", "8b", 0, 0.2499, 0.2194]], "relaxed_in": "r²SCAN+rVV10", "starting_structure": "a calculated one, made by putting other elements into a structure from the Materials Project or the Crystallography Open Database and relaxing it with the learned potential PET-OMat"}, "ground_state": {"method": "r²SCAN+rVV10", "program": "dft", "energy_above_hull_meV_per_atom": 70, "band_gap_eV": 2.11, "magnetic_order": "none"}, "notes_on_the_results": {"notes": ["G₀W₀ starts from r²SCAN without rVV10, whose gap on this structure is 2.16 eV.", "On 16 k-points, with the screening and the empty bands cut off at 100 eV, G₀W₀'s gap is an unconverged 3.10 eV. Extrapolating the mesh, from 8 and 16 points, changes that by +0.03 eV. Extrapolating the basis, by runs with harder PAW files and cutoffs of up to 260 eV on a coarser mesh, and by a remainder that is fitted to higher cutoffs in small cells, changes it by +0.07 eV. The numerical error is about ±0.06 eV, mostly from the basis."]}, "run_times": {"this_property": ["G₀W₀@r²SCAN quasiparticle energies with their ground state, 5 runs (10 atoms): from 18 s (4 k-points, 739 bands, 100 eV screening cutoff) to 56 s (4 k-points, 1,521 bands, 165 eV screening cutoff) on 4 vCPUs (AMD EPYC), summing to 2.9 min.", "G₀W₀@r²SCAN quasiparticle energies with their ground state (10 atoms, 4 k-points, 2,941 bands, 260 eV screening cutoff): 68 s on 16 vCPUs (AMD EPYC).", "r²SCAN+rVV10 single point with band energies (10 atoms, 32 k-points, bands at 2 k-points): 10 s on 4 vCPUs (AMD EPYC).", "r²SCAN single point, 2 runs (10 atoms): 10 s (32 k-points) and 17 s (5×5×5 k-mesh) on 4 vCPUs (AMD EPYC).", "r²SCAN single point with band energies, 2 runs (10 atoms, 32 k-points): 10 s (bands at 3 k-points) and 19 s (bands at 42 k-points) on 4 vCPUs (AMD EPYC).", "r²SCAN+SOC single point with band energies (10 atoms, 32 k-points, with a search for the band edges over many further k-points): 13 s on 16 vCPUs (AMD EPYC).", "Together these used 38 vCPU-minutes."]}}